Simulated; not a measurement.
{"formula": "Cs6Fe2O5", "space_group": "Cm", "property": "orbital make-up of the electronic states", "method": {"name": "r²SCAN+U+rVV10 (U = 2.5 eV on Fe), with Löwdin's projections of the states", "program": "our DFT code", "known_error": "In our tests on eleven compounds of Cr to Ni, VASP's U, which acts on other orbitals than our DFT code's, gave the d states 1 to 9 points more of the valence edge, in one made the lowest empty state another band's, and moved the d states' centre up by up to 0.4 eV and the anion's p down by up to 0.6 in the five where those were compared, while another choice of orbitals often changes a share by 10 to 60% of itself."}, "notes": ["Our DFT code projects the states on free atoms' orbitals, made orthogonal by Löwdin's method, and our own script averages over energy, so counts and shares are approximate.", "A shell's centre is the mean energy of the middle 80% of its filled states, over all its element's atoms, and its marks are the means around their 10% and 90% points. Its count includes its share of the bonds, so a formally empty shell has one too.", "What a shell has below the lowest energy that is counted, as in the 2s bands of N, O and F, is left out, so its count can be short.", "Energies are from the valence-band top, and states are counted down to −12 eV, or −17 for Cs 5p. A shell may have gaps between its marks, so its centre is a mean and needn't be a level. Weight in a distant band can pull a mark far out, and the centre too.", "The U lowers the filled states of the shell that it acts on and raises the empty ones, so these figures depend on its size.", "The shares of the highest filled and the lowest empty state are means over any states that are degenerate with them. Those within 0.3 eV can differ, since a flatter band nearby can outweigh that state.", "The empty d shell of Cs isn't projected on, so the other atoms' shares take in part of that weight.", "These states are calculated without spin–orbit coupling, which would split Cs 5p.", "The remaining notes are on the crystal's structure and ground state.", "In our tests on oxides, the gap in r²SCAN with a U missed measured ones by 0.5 eV on average, and was about as often too wide as too narrow.", "r²SCAN+U+rVV10 can choose the wrong magnetic order, or give one to a crystal that really has none."], "caution": "Some of these results are doubtful; see the notes after them.", "values": {"filled_shells": {"Cs 5p": {"electrons_per_atom": 5.9, "centre_eV": -8.81, "lower_mark_eV": -9.7, "upper_mark_eV": -8.0}, "Fe 3d": {"electrons_per_atom": 6.1, "centre_eV": -3.14, "lower_mark_eV": -5.0, "upper_mark_eV": -0.2}, "O 2p": {"electrons_per_atom": 5.3, "centre_eV": -1.88, "lower_mark_eV": -4.1, "upper_mark_eV": -0.5}}, "shares_within_0.3_eV_of_the_valence_band_top_percent": {"O 2p": 45, "Fe 3d": 42, "the rest": 14}, "shares_within_0.3_eV_of_the_conduction_band_bottom_percent": {"Fe 3d": 5, "O 2p": 4, "the rest": 91}, "shares_of_the_highest_filled_state_percent": {"O 2p": 68, "Fe 3d": 25, "the rest": 7}, "shares_of_the_lowest_empty_state_percent": {"Fe 3d": 11, "O 2p": 1, "the rest": 88}}, "structure": {"cell": {"a": 7.396, "b": 12.218, "c": 7.252, "beta": 95.34}, "sites": [["Cs", "2a", 0, 0, 0], ["Cs", "2a", 0.2986, 0, 0.6287], ["Cs", "4b", 0.1455, 0.2553, 0.3178], ["Cs", "4b", 0.1452, 0.2885, 0.8156], ["Fe", "2a", 0.445, 0, 0.143], ["Fe", "2a", 0.8347, 0, 0.5083], ["O", "2a", 0.6077, 0, 0.362], ["O", "4b", 0.3504, 0.1307, 0.0418], ["O", "4b", 0.4441, 0.3687, 0.5887]], "relaxed_in": "r²SCAN+U+rVV10 (U = 2.5 eV on Fe)", "starting_structure": "a calculated one from the Materials Project"}, "ground_state": {"method": "r²SCAN+U+rVV10", "program": "our DFT code", "energy_above_hull_meV_per_atom": 0, "magnetic_order": "antiferromagnetic"}, "notes_on_the_results": {"notes": ["The highest energy at which Cs 5p holds most of the states is −7.61 eV, and the next band begins 2.30 eV above that.", "The rest of the states lies in shells that aren't named, such as most elements' outer s, or in no orbital, as between the atoms. At the conduction-band bottom it is so large that the named shells are a poor description. Most metals' empty p shells aren't projected on, so their neighbours' counts and shares take in part of that weight.", "The remaining notes are on the crystal's structure and ground state.", "The lowest calculated mixture of competing phases rests on the fitted energy of Fe, with which that metal's compounds are usually off by 0.1 eV for each of its atoms, and seldom by over 0.3. Alloys and other metal-rich compounds of Fe are left out in r²SCAN+U+rVV10, and one of them might lower the mixture.", "The electrons with a U may settle in several states, and this is the lowest that a search found in this cell."]}, "run_times": {"this_property": ["Our DFT code, r²SCAN+U+rVV10 single point with density of states (26 atoms, 48 k-points, 320-point k-mesh for the density of states, spin-polarised): 5.1 min on 16 vCPUs (AMD EPYC)."]}}